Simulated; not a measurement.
{"formula": "KNaSb2O4", "space_group": "C2", "property": "band gap", "method": {"name": "HSE06, without phonons or spin–orbit coupling, but for the values that name the coupling", "program": "dft", "known_error": "In our tests on 31 oxides and halides of Zn, Cd, Ga, In, Ge, Sn or Sb, HSE06's gap was nearly always narrower than the measured one, by 0.55 eV on average."}, "notes": ["HSE06's band edges were sought on its k-mesh, at points where the ground state's bands lie at or near their edges, and where its own levels pointed to a narrower gap. So a place that symmetry doesn't fix is usually taken from those bands, and is only rough.", "The change that spin–orbit coupling makes to the gap is from HSE06 made self-consistent with it.", "Coordinates of k are in the reciprocal axes of the conventional cell."], "structure": {"cell": {"a": 7.532, "b": 8.777, "c": 5.526, "beta": 127.12}, "sites": [["K", "2a", 0, 0, 0], ["Na", "2b", 0, 0.2331, 0.5], ["Sb", "2a", 0, 0.5633, 0], ["Sb", "2b", 0, 0.7553, 0.5], ["O", "4c", 0.1983, 0.6196, 0.4774], ["O", "4c", 0.1987, 0.7048, 0.9856]], "relaxed_in": "r²SCAN", "starting_structure": "a calculated one from the Open Quantum Materials Database"}, "values": {"band_gap_eV": 2.99, "gap_type": "indirect", "valence_top_at": "near k = (0, 0.67, 0)", "conduction_bottom_at": "zone-boundary point k = (0, 1, 0)", "least_direct_gap_eV": 3.07, "least_direct_gap_at": "zone-boundary point k = (0, 1, 0)", "band_gap_with_spin_orbit_eV": 2.99, "least_direct_gap_with_spin_orbit_eV": 3.06}, "ground_state": {"method": "r²SCAN", "program": "dft", "energy_above_hull_meV_per_atom": 20, "band_gap_eV": 2.38, "band_gap_with_spin_orbit_eV": 2.37, "magnetic_order": "none"}, "notes_on_the_results": {"notes": ["At their nearest, the two edges' k-points lie 0.24 Å⁻¹ apart."]}, "run_times": {"this_property": ["HSE06 single point with band energies, 2 runs (8 atoms): 8 s (3×3×3 k-mesh, bands at 1 k-point) and 15 s (60 k-points, bands at 3 k-points) on 16 vCPUs (Intel Xeon).", "HSE06+SOC single point with band energies (8 atoms, 3×3×3 k-mesh, bands at 1 k-point): 27 s on 16 vCPUs (Intel Xeon).", "Together these used 13 vCPU-minutes."]}}